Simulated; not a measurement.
{"formula": "LiInSe2", "space_group": "R-3m", "property": "elastic stiffness", "method": {"name": "r²SCAN, from the stresses under strains of about 1% with the atoms relaxed, at 0 K", "program": "dft", "known_error": "In our tests of r²SCAN on semiconductors and insulators without moments, the bulk modulus was typically 6% from the measured one (167 crystals), and the shear modulus 4%, mostly too high (57)."}, "notes": ["The constants are the independent ones, in Voigt's notation, with x along a and y in the plane of a and b.", "The first three moduli are a polycrystal's, as Hill's means of Reuss's and Voigt's bounds, and they give the sound speeds and the Debye temperature. The hydrostatic bulk modulus is a single crystal's, in the limit of zero pressure. The minimum conductivity is Cahill's estimate of what vibrations alone would carry in the same solid fully disordered, at high temperature, and isn't the crystal's.", "An elastically stable crystal can still have unstable vibrations.", "The remaining notes are on the crystal's structure and ground state.", "A real form can lie above another if it is made at high pressure or temperature. DFT can also misrank two forms, as r²SCAN puts rutile above anatase, and hcp Co above bcc.", "The gap in r²SCAN is typically 20 to 30% too narrow, by our tests."], "caution": "The crystal's structure or ground state is in some doubt; see the notes after the results.", "structure": {"cell": {"a": 3.927, "c": 19.51}, "sites": [["Li", "3a", 0, 0, 0], ["In", "3b", 0, 0, 0.5], ["Se", "6c", 0, 0, 0.2477]], "relaxed_in": "r²SCAN", "starting_structure": "a calculated one from the Materials Project"}, "values": {"bulk_modulus_GPa": 45.0, "shear_modulus_GPa": 29.6, "young_modulus_GPa": 72.8, "poisson_ratio": 0.23, "elastically_stable": true, "elastic_constants_GPa": {"C11": 106, "C12": 29.7, "C13": 19.0, "C33": 69.7, "C44": 22.1, "C14": -1.6}, "density_g_per_cm3": 5.35, "hydrostatic_bulk_modulus_GPa": 43.8, "bulk_modulus_bounds_GPa": [43.8, 46.3], "shear_modulus_bounds_GPa": [28.5, 30.6], "universal_anisotropy_index": 0.43, "bulk_over_shear_modulus": 1.52, "young_moduli_along_x_y_z_GPa": [94.3, 94.3, 64.4], "linear_compressibilities_along_x_y_z_per_TPa": [5.82, 5.82, 11.2], "longitudinal_sound_speed_km_per_s": 3.97, "transverse_sound_speed_km_per_s": 2.35, "mean_sound_speed_km_per_s": 2.6, "debye_temperature_K": 278, "minimum_lattice_thermal_conductivity_W_per_m_K": 0.62}, "measured": ["Measured on LiInSe2 (Pna21): Debye temperature 265 K (calorimetric, adiabatic microcalorimetry from 2 K).", "Measured on LiInSe2 (orthorhombic, Pna21): density 4.47 g/cm³."], "ground_state": {"method": "r²SCAN", "program": "dft", "energy_above_hull_meV_per_atom": 65, "magnetic_order": "none"}, "notes_on_the_results": {"notes": ["The remaining notes are on the crystal's structure and ground state.", "The crystal lies 65 meV per atom above another structure of this formula, one from the Materials Project in space group I-42d."]}, "run_times": {"this_property": ["r²SCAN relaxation in a fixed cell for the elastic constants, 5 runs (4 atoms, 242 k-points): from 9 s (2 steps) to 15 s (4 steps) on 4 vCPUs (Intel Xeon), summing to 62 s."]}}